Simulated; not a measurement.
{"formula": "La8CoGa3", "space_group": "P6_3mc", "property": "electric field gradients and quadrupole couplings", "method": {"name": "r²SCAN", "program": "dft", "known_error": "In our tests on 74 crystals, none a known magnet or with a U, 83 quadrupole couplings lay typically 10% from the measured ones, but small ones can be far off, and in four salts with nearly degenerate d orbitals Fe's Mössbauer splittings were mostly 1.6 to 3 times too large."}, "notes": ["The gradients are for atoms at rest. Vzz is the tensor's principal value of largest size. A coupling is the size of eQVzz/h, for the isotope's tabulated quadrupole moment Q (Stone, IAEA, INDC(NDS)-0833, 2021). A site's number counts its element's sites in the structure's order.", "The gradients are those of the magnetic state, whose order, uneven filling of the orbitals or slight distortion can give a site a gradient or an asymmetry that the structure's symmetry forbids. Where it makes a site's atoms differ, the largest is given. An NQR line leaves out the hyperfine field of that order, which would split it."], "caution": "Some of these results are doubtful; see the notes after them.", "values": {"sites": {"La1": {"Vzz_1e21_V_per_m2": 3.09, "asymmetry": 0.0, "isotope": "139La", "quadrupole_coupling_size_MHz": 15.4, "highest_NQR_line_MHz": 3.3}, "La2": {"Vzz_1e21_V_per_m2": 9.47, "asymmetry": 0.0, "isotope": "139La", "quadrupole_coupling_size_MHz": 47.1, "highest_NQR_line_MHz": 10.1}, "La3": {"Vzz_1e21_V_per_m2": -7.16, "asymmetry": 0.99, "isotope": "139La", "quadrupole_coupling_size_MHz": 35.7, "highest_NQR_line_MHz": 6.83}, "La4": {"Vzz_1e21_V_per_m2": 5.71, "asymmetry": 0.94, "isotope": "139La", "quadrupole_coupling_size_MHz": 28.4, "highest_NQR_line_MHz": 5.51}, "Co": {"Vzz_1e21_V_per_m2": 0.79, "asymmetry": 0.0, "isotope": "59Co", "quadrupole_coupling_size_MHz": 7.98, "highest_NQR_line_MHz": 1.71}, "Ga": {"Vzz_1e21_V_per_m2": -1.84, "asymmetry": 0.51, "Vzz_axis": "at 63° to its shortest bond (to La)", "isotope": "69Ga", "quadrupole_coupling_size_MHz": 7.62, "highest_NQR_line_MHz": 3.97}}}, "structure": {"cell": {"a": 10.689, "c": 7.004}, "sites": [["La", "2a", 0, 0, 0], ["La", "2b", "1/3", "2/3", 0.1128], ["La", "6c", 0.1718, 0.8282, 0.786], ["La", "6c", 0.4615, 0.5385, 0.5071], ["Co", "2b", "1/3", "2/3", 0.7211], ["Ga", "6c", 0.1646, 0.8354, 0.2559]], "relaxed_in": "r²SCAN", "starting_structure": "a guess, made by putting other elements into another crystal's structure, and relaxing or resizing it with learned potentials"}, "ground_state": {"method": "r²SCAN", "program": "dft", "energy_above_hull_meV_per_atom": 0, "magnetic_order": "antiferromagnetic", "kind_of_order_is_decided_in_this_method": false}, "notes_on_the_results": {"notes": ["By Löwdin's projections, Ga's p orbital along the axis of Vzz holds 0.81 electrons, and the two across it 0.80 each on average. These counts move charge from anions to cations, so they compare only between sites with like neighbours, and to about 0.03 electron. In our tests an imbalance of under 0.2 electron followed the gradient poorly.", "At La1, La2, La3, La4 and Co, a coarser mesh of k-points may change the gradient by up to a quarter, or by 0.04 × 10²¹ V/m² where it is small.", "Where the asymmetry is near 1, Vzz's sign and axis say little.", "The remaining notes are on the crystal's structure and ground state.", "The magnetic order is undecided, since the lowest states are too close to rank with confidence. DFT often gives a metal weak moments that the real one lacks, so this one's may not be real."]}, "run_times": {"this_property": ["r²SCAN single point with electric field gradients, 2 runs (24 atoms, spin-polarised): 3.7 min (175 k-points) and 6.5 min (324 k-points) on 16 vCPUs (AMD EPYC).", "r²SCAN single point (24 atoms, 175 k-points, spin-polarised): 4.9 min on 16 vCPUs (AMD EPYC).", "Together these used 4.0 vCPU-hours."]}}